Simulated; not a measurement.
{"formula": "Zr2CoP", "space_group": "P2_1/m", "property": "magnetic ground state among collinear orders", "method": {"name": "r²SCAN", "program": "dft", "known_error": "On metals of V to Ni other than oxides and halides in our tests, it told rightly whether a magnet has a net moment or is an antiferromagnet in 82 of 96, made strong magnets' net moments 14% too large on average, and gave moments to 13 of 22 that have no magnetic order."}, "notes": ["The moments are spins alone, and a site's is that within a sphere whose radius is about 0.4 of its atom's shortest bond.", "A label such as Zr2 counts that element's sites, in the structure's order.", "r²SCAN puts the magnetic metals Cr, Fe and Co too low in energy beside many of their compounds, so one that has been made can seem unstable, most of all where that element is among its competing phases."], "caution": "Some of these results are doubtful; see the notes after them.", "values": {"magnetic_order": "antiferromagnetic", "kind_of_order_is_decided_in_this_method": true, "net_moment_μB_per_formula_unit": 0.0, "site_moments_μB": {"Zr2": [0.04, -0.04], "Co": [0.82, -0.82]}, "list_of_orders": [{"order": "the ground state's order (spins opposed in all of the Co–Co pairs at 3.63 Å, all at 5.25 Å and none at 7.44 Å)", "energy_meV_per_magnetic_atom": -8.1}, {"order": "spins opposed in all of the Co–Co pairs at 3.63 Å, all at 5.25 Å and half at 7.44 Å", "energy_meV_per_magnetic_atom": -6.3}, {"order": "spins opposed in all of the Co–Co pairs at 3.63 Å, all at 5.25 Å and all at 7.44 Å (0.6 μB on Co)", "energy_meV_per_magnetic_atom": -4.6}, {"order": "spins opposed in all of the Co–Co pairs at 3.63 Å, none at 5.25 Å and all at 7.44 Å (0.5 μB on Co)", "energy_meV_per_magnetic_atom": -1.3}, {"order": "no moments", "energy_meV_per_magnetic_atom": 0}]}, "structure": {"cell": {"a": 5.245, "b": 3.633, "c": 7.455, "beta": 109.99}, "sites": [["Zr", "2e", 0.2051, 0.25, 0.4199], ["Zr", "2e", 0.7247, 0.25, 0.936], ["Co", "2e", 0.1414, 0.25, 0.7888], ["P", "2e", 0.6408, 0.25, 0.2887]], "relaxed_in": "r²SCAN", "starting_structure": "a calculated one from the Materials Project"}, "ground_state": {"method": "r²SCAN", "program": "dft", "energy_above_hull_meV_per_atom": 12}, "notes_on_the_results": {"notes": ["By their coarse meshes of k-points, the list's energies can be several meV off.", "Spins are opposed in all of the Co–Co pairs at 3.63 Å and in half at 4.31 Å. The spins form (1 1 −2) layers 0.9 to 1.6 Å apart, two up and two down. DFT often gives a metal weak moments that the real one lacks, so this one's may not be real.", "This is the lowest state found from 14 collinear starts. The list's distances and energies, per Co, are from rougher runs with fewer k-points, on the structure relaxed from parallel spins. With the two compared states relaxed and with the full k-points, this state lies 11.6 meV per Co below the state without moments. The list leaves out further states, from −0.5 up."]}}